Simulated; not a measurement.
{"fragment": "SiHCH3", "formula": "SiCH4", "face": "Cu(111)", "about": "Part of a network of reactions for the thermal atomic layer deposition of Cu on itself. The slab was cut from the crystal at rev-vdW-DF2's lattice (a = 3.608 Å), and is 6.2 Å thick, with its lowest 50% of atoms held. In rev-vdW-DF2's tests of this slab with Cl, CO and an adatom, a finer k-mesh than the energies' moved an energy of adsorption by up to 0.02 eV (1.4%), a wider cell (where the site was the same) by 0.03 eV (2.2%), and more held layers by 0.04 eV (3.0%), where the percentages are of those energies' mean size.", "method": "Plane-wave PAW DFT. rev-vdW-DF2 made the structures and vibrations, from starts that learned potentials proposed, and r²SCAN+rVV10, optB88-vdW and RPBE are single points on those structures. optB88-vdW is close kin to rev-vdW-DF2, so their agreement shows little, and RPBE has no dispersion, so it binds large fragments too weakly. A star marks what is adsorbed. Each fragment is alone in its cell on a clean face, where a film that grows is crowded and rough. Energies are electronic, with no zero-point energy unless they say so. The slab is Cu64, with its lowest 32 atoms held, in a cell of 0.90 nm² by 22.5 Å, with a dipole correction. Its k-mesh is 2×2 shifted for structures and 4×4 shifted for energies, which are extrapolated from a Gaussian smearing of 0.2 eV. Each energy had a search for lower electronic states. rev-vdW-DF2's also tested for a magnet, and the other methods have spin only where it found one. Free molecules and solids were relaxed in rev-vdW-DF2 too, in cells and meshes of their own, and each method has one cutoff for them and the slab. Atoms count as bonded within 1.22 times the sum of their covalent radii plus 0.1 Å, and hollows of different stacking aren't told apart. Wavenumbers are with the slab held still, so by the reduced mass the stretch of a bond to one of its atoms is too low, by up to about half where that atom is much the lighter.", "search": "The learned potential PET-MAD relaxed 40 starts, which were made by docking it at random sites. It then tried 16 changes to the lowest. Another learned potential relaxed 96 more starts. DFT relaxed 2 of the proposed structures.", "known_errors": ["Against 9 binding energies of H, O and small molecules on Ru, Rh and Ir, derived from measurements, the mean absolute error was 0.33 eV (29% of the mean size) in rev-vdW-DF2, 0.49 (43%) in r²SCAN+rVV10, 0.33 (29%) in optB88-vdW and 0.29 (25%) in RPBE. In rev-vdW-DF2, all of them were too strong. RPBE's error is mostly that of NH₃ and two alkanes, which it binds too weakly or not at all. In rev-vdW-DF2, 7 differences between them of over 0.2 eV (0.61 on average) were 25% off, and 100% had the right sign. So rev-vdW-DF2 missed our pass mark (0.2 eV and 25%, with differences under 50% off and 85% right in sign). Trends between faces are barely tested. No measured case had a halogen, a precursor or a large ligand, or was on Mo or a compound.", "A random 75 early fragments were searched again, about three times as hard and from another seed. In rev-vdW-DF2 that found a state over 0.1 eV lower (3% of a mean formation energy) in 6 of them, by at most 0.8 eV. The larger ones among them had had about 50 to 65 starts on PET-MAD, where later ones have 112."], "formation_energy_eV": {"reaction": "CH4(g) + SiH4(g) → SiHCH3* + 2 H2(g)", "rev-vdW-DF2": -0.1, "r²SCAN+rVV10": -0.32, "optB88-vdW": 0.01, "RPBE": 0.54, "range": "0.86 eV, 355% of their mean size (0.33 eV without RPBE)", "signs": "differ, but only by RPBE's"}, "in_rev-vdW-DF2": {"bonded": "Si to 3 Cu; H to 1 Cu", "bonds_to_the_slab_Å": {"Si5–Cu(s)": [2.28, 2.29, 2.35], "H6–Cu(s)": [1.71]}, "own_bonds_Å": {"C1–H2": 1.1, "C1–H3": 1.1, "C1–H4": 1.1, "C1–Si5": 1.88, "Si5–H6": 1.62}, "bader_charge_e": 0.19, "bader_charges_e": {"C1": -0.71, "H2": 0.03, "H3": 0.03, "H4": 0.03, "Si5": 1.37, "H6": -0.56}, "work_function_eV": {"clean": 5.02, "with_it": 4.39}, "d_band_centre_of_the_bonded_atoms_when_clean_eV": -2.44, "largest_move_of_a_slab_atom_Å": 0.11, "wavenumbers_cm-1": "72 85 121 168 186 256 400 692 711 734 1120 1218 1393 1398 1493 2944 3024 3037", "poses_and_their_eV_above_it_on_the_structures_mesh": [["Si to 3 Cu; H to 1 Cu", 0.0], ["Si to 3 Cu; H to 1 Cu", 0.02]], "structure_Å": "C1 0.00 0.00 3.57; H2 -0.03 1.09 3.70; H3 0.90 -0.40 4.06; H4 -0.89 -0.44 4.05; Si5 0.02 -0.42 1.74; H6 0.01 -2.04 1.79; Cu(s) 0.01 -2.09 0.08; Cu(s) -1.33 0.25 0.01; Cu(s) 1.35 0.26 0.01"}, "run_times": ["a search for a fragment's poses with the learned potential PET-MAD (70 atoms): 179 s on 16 vCPUs (AMD EPYC).", "relaxations with a learned potential, and not DFT (70 atoms): 12 s on one shared H100.", "rev-vdW-DF2 relaxation of a slab, 3 runs (64 to 70 atoms): 33 to 195 s each on 16 vCPUs (AMD EPYC, Intel Xeon).", "rev-vdW-DF2 single point on a slab, with a search for lower electronic states, 3 runs (64 to 70 atoms): 61 to 898 s each on 16 vCPUs (AMD EPYC, Intel Xeon).", "r²SCAN+rVV10 single point on a slab, with a search for lower electronic states, 2 runs (64 to 70 atoms): 156 to 164 s each on 16 vCPUs (AMD EPYC).", "optB88-vdW single point on a slab, with a search for lower electronic states, 2 runs (64 to 70 atoms): 51 to 262 s each on 16 vCPUs (AMD EPYC, Intel Xeon).", "RPBE single point on a slab, with a search for lower electronic states, 2 runs (64 to 70 atoms): 42 to 153 s each on 16 vCPUs (AMD EPYC, Intel Xeon).", "rev-vdW-DF2 force constants of an adsorbate by finite differences in the DFT code (70 atoms): 714 s on 16 vCPUs (Intel Xeon)."]}